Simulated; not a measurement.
{"series": "A metal's adatom takes a ligand from the terrace and desorbs (the metal and its face: W on W(110); the element that it takes: Cl; its other ligands, which are O atoms: 2; the atoms of that element on the cell's terrace: 4)", "what_changes": "the atoms of that element that it already has", "about": "These values are gathered from the members' own records, and the series may have further members that aren't given here. A pair of members is compared in the methods that have both. The methods disagree on it if two put it in opposite orders, each by more than any stated margin, and it's otherwise too close to tell if one is within that margin. Signs are counted likewise. A percentage is null where the mean size is within the margin. Agreement between methods doesn't show that they're right.", "quantities": [{"quantity": "the barrier to the ligand's uptake, from the lowest earlier minimum, in eV", "methods_and_checks": ["Plane-wave PAW DFT on slabs in the DFT code, with no zero-point terms. A learned potential proposed the structures, r²SCAN+rVV10 converged them, and any other method is a single point on those. This sort of step hasn't been checked against measurements. In a related check of 14 measured bonds of H, O, Cl and I atoms to metals, r²SCAN+rVV10 overbound by a mean 12% (28% in the four with a halogen), where RPBE erred by 5%. RPBE has no dispersion term, so can put a state that dispersion binds, as it does a large adsorbed molecule, far too high. The methods' agreement is therefore also counted without it. Each member's path starts from just one arrangement. So a difference of several tenths of an eV, or as much as a barrier itself, may only reflect the side from which the ligand comes, or a missed path."], "members": [{"member": "0", "note": "Its own record lists a doubt. The barrier counts from before a move of 2.3 Å to the path's start, whose own saddle wasn't located. ", "r²SCAN+rVV10": 0.96, "rev-vdW-DF2": 0.89, "RPBE": 0.97}, {"member": "1", "note": "Its own record lists a doubt. Its saddle is very loose, or another motion's. At the barrier's saddle another adsorbed Cl moves most. The new bond forms over another saddle than the barrier's, which r²SCAN+rVV10 puts at +0.57 eV from the surface before the step.", "r²SCAN+rVV10": 0.64, "rev-vdW-DF2": 0.55}]}, {"quantity": "the reaction energy of the ligand's uptake, to the lowest adsorbed product found, in eV", "methods_and_checks": ["Plane-wave PAW DFT on slabs in the DFT code, with no zero-point terms. A learned potential proposed the structures, r²SCAN+rVV10 converged them, and any other method is a single point on those. This sort of step hasn't been checked against measurements. In a related check of 14 measured bonds of H, O, Cl and I atoms to metals, r²SCAN+rVV10 overbound by a mean 12% (28% in the four with a halogen), where RPBE erred by 5%. RPBE has no dispersion term, so can put a state that dispersion binds, as it does a large adsorbed molecule, far too high. The methods' agreement is therefore also counted without it."], "members": [{"member": "0", "note": "Its own record lists a doubt.", "r²SCAN+rVV10": 0.42, "RPBE": 0.06}, {"member": "1", "note": "Its own record lists a doubt.", "r²SCAN+rVV10": 0.5, "rev-vdW-DF2": 0.34}]}, {"quantity": "the desorption energy of the lowest adsorbed product found, in eV", "methods_and_checks": ["Plane-wave PAW DFT on slabs in the DFT code, with no zero-point terms. A learned potential proposed the structures, r²SCAN+rVV10 converged them, and any other method is a single point on those. This sort of step hasn't been checked against measurements. In a related check of 14 measured bonds of H, O, Cl and I atoms to metals, r²SCAN+rVV10 overbound by a mean 12% (28% in the four with a halogen), where RPBE erred by 5%. RPBE has no dispersion term, so can put a state that dispersion binds, as it does a large adsorbed molecule, far too high. The methods' agreement is therefore also counted without it."], "members": [{"member": "0", "note": "Its own record lists a doubt.", "r²SCAN+rVV10": 5.78, "rev-vdW-DF2": 5.38, "RPBE": 4.02}, {"member": "1", "note": "Its own record lists a doubt.", "r²SCAN+rVV10": 4.79, "rev-vdW-DF2": 4.34, "RPBE": 2.71}], "agreement": {"margin": 0.03, "all methods but RPBE": {"on_each_member's_sign": {"agree": 2, "disagree": 0}, "on_each_pair's_order": {"agree": 1, "disagree": 0}}, "all methods": {"on_each_member's_sign": {"agree": 2, "disagree": 0}, "on_each_pair's_order": {"agree": 1, "disagree": 0}}, "rev-vdW-DF2 against r²SCAN+rVV10": {"on_each_member's_sign": {"agree": 2, "disagree": 0}, "on_each_pair's_order": {"agree": 1, "disagree": 0}, "mean_difference": -0.425, "mean_absolute_difference_as_percent_of_the_mean_size": 8.0, "mean_absolute_difference_in_changes_between_members_as_percent_of_their_mean_size": 5.1}, "RPBE against r²SCAN+rVV10": {"on_each_member's_sign": {"agree": 2, "disagree": 0}, "on_each_pair's_order": {"agree": 1, "disagree": 0}, "mean_difference": -1.92, "mean_absolute_difference_as_percent_of_the_mean_size": 36.3, "mean_absolute_difference_in_changes_between_members_as_percent_of_their_mean_size": 32.3}}}, {"quantity": "the reaction energy, to the product in the gas, in eV", "methods_and_checks": ["Plane-wave PAW DFT on slabs in the DFT code, with no zero-point terms. A learned potential proposed the structures, r²SCAN+rVV10 converged them, and any other method is a single point on those. This sort of step hasn't been checked against measurements. In a related check of 14 measured bonds of H, O, Cl and I atoms to metals, r²SCAN+rVV10 overbound by a mean 12% (28% in the four with a halogen), where RPBE erred by 5%. RPBE has no dispersion term, so can put a state that dispersion binds, as it does a large adsorbed molecule, far too high. The methods' agreement is therefore also counted without it."], "members": [{"member": "0", "note": "Its own record lists a doubt.", "r²SCAN+rVV10": 6.2, "rev-vdW-DF2": 5.77, "RPBE": 4.08}, {"member": "1", "note": "Its own record lists a doubt.", "r²SCAN+rVV10": 5.29, "rev-vdW-DF2": 4.68, "RPBE": 2.88}], "agreement": {"margin": 0.03, "all methods but RPBE": {"on_each_member's_sign": {"agree": 2, "disagree": 0}, "on_each_pair's_order": {"agree": 1, "disagree": 0}}, "all methods": {"on_each_member's_sign": {"agree": 2, "disagree": 0}, "on_each_pair's_order": {"agree": 1, "disagree": 0}}, "rev-vdW-DF2 against r²SCAN+rVV10": {"on_each_member's_sign": {"agree": 2, "disagree": 0}, "on_each_pair's_order": {"agree": 1, "disagree": 0}, "mean_difference": -0.52, "mean_absolute_difference_as_percent_of_the_mean_size": 9.1, "mean_absolute_difference_in_changes_between_members_as_percent_of_their_mean_size": 19.8}, "RPBE against r²SCAN+rVV10": {"on_each_member's_sign": {"agree": 2, "disagree": 0}, "on_each_pair's_order": {"agree": 1, "disagree": 0}, "mean_difference": -2.27, "mean_absolute_difference_as_percent_of_the_mean_size": 39.4, "mean_absolute_difference_in_changes_between_members_as_percent_of_their_mean_size": 31.9}}}]}